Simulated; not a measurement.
{"material": "amorphous Hf₅₀Y₂₆Si₂₄ oxide", "nominal_atomic_percent": {"Hf": 17.42, "O": 65.16, "Si": 8.36, "Y": 9.06}, "how_its_cells_were_made": "The learned potential PET-MAD-S 1.6 cooled 6 melts of about 100 atoms (starting temperature 4200 to 4500 K) at 91 to 99 K/ps, with its pressure corrected to DFT's, to 45% of their starting temperature, and then to 300 K in a few ps. VASP, in r²SCAN+rVV10 without spin, then relaxed each glass's atoms and volume at 0 K. Springs kept the hot anions from pairing. So fast a quench leaves more disorder than a real glass has, and the composition may really crystallise or unmix.", "cells": 6, "density": {"method": "The volume that VASP's r²SCAN+rVV10 gave after the learned potential's quench.", "known_error": "It was 4% from the measured density (root mean square) in 45 oxide glasses and dense films.", "g_per_cm3": 6.73}, "thermal_conductivity": {"method": "Calculated by the harmonic theory of Allen and Feldman, in r²SCAN+rVV10 without spin, by our plane-wave PAW DFT code. That relaxed each cell's atoms again at its volume, to 0.003 eV/Å, and found its force constants by perturbation theory, at 500 eV and Γ. They were interpolated to 4×4×4 wavevectors, with the long-ranged forces of the Born charges. A mode's diffusivity sums its couplings to the others by the heat flux, and we gave that sum's delta function a Gaussian's standard deviation of 1.1 to 1.2 meV, which is four spacings of the lower half of the modes. The modes have Bose–Einstein statistics, and the structure is frozen at every temperature. Anharmonicity, the long free paths of sound waves, any electrons' heat and a film's interfaces are left out.", "known_error": "It usually reads low, and it failed its check on films. For about 55 bulk oxide glasses at room temperature, it gave a median 0.8 of the measured value, and 0.65 to 1.1 for eight in ten. About a quarter of those were measured as diffusivities, which we multiplied by our own heat capacities. For 19 oxide and nitride films the median was 0.8 too, but that range was 0.5 to 1.6, and it predicted the changes between one laboratory's films no better than assuming none. In–Zn and In–Ga–Zn oxides read 0.45 to 0.75, and no oxide of Hf or Zr could be checked. Other temperatures are nearly unchecked, and the cold values can be much lower still, as Si₃N₄'s was at 100 K.", "numerical_tests": "In tests on three to fourteen oxide cells each, other k-points, a higher cutoff or HSE06 moved the value at 300 K by under 2%. Twice the atoms moved Al₂O₃'s by 2%, and SiO₂'s by −1 ± 8%. VASP's force constants, with our own sum, agreed within 3% in two cells.", "cautions": ["Some of these results are doubtful; see the notes after them."], "at_300_k_w_per_m_k": 0.748, "its_standard_error_over_the_cells": 0.009, "by_cell_at_300_k_w_per_m_k": {"1": 0.728, "2": 0.762, "3": 0.784, "4": 0.75, "5": 0.739, "6": 0.727}, "thermal_diffusivity_at_300_k_mm2_per_s": 0.319, "by_temperature_w_per_m_k": {"100 K": 0.383, "150 K": 0.522, "200 K": 0.624, "250 K": 0.696, "300 K": 0.748, "400 K": 0.814, "500 K": 0.852, "600 K": 0.875}, "notes_on_the_results": {"cautions": ["In cells 1 and 2, some interpolated modes away from Γ are imaginary, and are left out."]}}, "minimum_thermal_conductivity": {"method": "Cahill and Pohl's formula, for comparison, with the speeds of sound from Voigt's averages of VASP's r²SCAN+rVV10 elastic constants. For those a learned potential proposed how the ions follow a strain.", "known_error": "For about 75 oxides and nitrides, the value at 300 K was a median 1.0 times the measured one, and 0.7 to 1.6 for eight in ten. Such cells' Young's moduli average about a fifth under the measured ones, so the speeds are probably a tenth low.", "longitudinal_and_transverse_speeds_km_per_s": [4.87, 2.59], "at_300_k_w_per_m_k": 0.92, "at_high_temperature_w_per_m_k": 1.0}, "thermodynamics": {"method": "Our harmonic sums over the same r²SCAN+rVV10 modes of our DFT code, at constant volume.", "known_error": "They weren't checked against measurements. They leave out anharmonicity, expansion, the glass transition and the configurational entropy.", "heat_capacity_j_per_g_k": {"100 K": 0.145, "150 K": 0.216, "200 K": 0.273, "250 K": 0.316, "300 K": 0.349, "400 K": 0.392, "500 K": 0.419, "600 K": 0.435}, "vibrational_entropy_at_300_k_j_per_k_and_mole_of_atoms": 19.1, "zero_point_energy_mev_per_atom": 74.8}, "vibrations": {"method": "Our sums over the same harmonic r²SCAN+rVV10 modes and Allen–Feldman diffusivities of our DFT code, with the cells pooled. A participation ratio is 1 where all atoms share a mode's energy equally.", "known_error": "They weren't checked against measurements. In four cells of various glasses, VASP's wavenumbers agreed within about 5 cm⁻¹ (root mean square). So small a cell describes the lowest band poorly, and overstates a localised mode's participation ratio.", "columns": ["per cent of the modes", "their mean diffusivity in mm²/s", "per cent of the conductivity at 300 K", "their mean participation ratio at Γ", "per cent of the infrared intensity at Γ, by the Born charges of every cell"], "by_wavenumber_per_cm": {"0 to 100": [8.9, 0.556, 21.3, 0.21, 0.9], "100 to 200": [18.0, 0.369, 27.5, 0.31, 4.4], "200 to 300": [15.4, 0.276, 16.4, 0.38, 13.6], "300 to 400": [13.4, 0.267, 12.3, 0.36, 18.9], "400 to 500": [13.0, 0.268, 10.4, 0.31, 17.7], "500 to 600": [10.9, 0.255, 6.9, 0.29, 12.7], "600 to 700": [6.2, 0.253, 3.2, 0.22, 5.9], "700 to 800": [3.8, 0.127, 0.8, 0.11, 3.6], "800 to 900": [3.7, 0.088, 0.4, 0.08, 7.4], "900 to 1000": [4.6, 0.125, 0.5, 0.1, 9.3], "1000 to 1100": [2.1, 0.127, 0.2, 0.06, 5.3], "1100 to 1200": [0.2, 0.067, 0.0, 0.02, 0.3]}}, "dielectric_response": {"method": "Perturbation theory in r²SCAN+rVV10 by our DFT code, on a shifted 2×2×2 mesh, with the ions' part from the harmonic modes at Γ. One soft mode can dominate that part in a cell, so these are medians over every cell.", "known_error": "These weren't themselves checked against measurements. In 356 oxide cells both constants were a median 2% above those of a method in VASP, whose static constant erred by about 25% against measured oxides. That one was 1.6 to 1.8 times too high for five of nine films with much La or Zr, and only 0.4 to 0.6 of the four highest measured constants, those of Nb₂O₅, SrTa₂O₆, LaLuO₃ and a bismuth borate.", "electronic_dielectric_constant": 3.73, "static_dielectric_constant": 15.6, "mean_born_charges_e": {"Hf": 4.78, "O": -2.25, "Si": 3.43, "Y": 3.87}}, "run_times": ["r²SCAN+rVV10 relaxation, perturbation theory with a field and Allen–Feldman sums in our DFT code, 6 runs (98 to 103 atoms): 665 to 788 s each on 16 vCPUs (AMD EPYC)."]}